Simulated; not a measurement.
{"formula": "Rb2LiMnBr5", "space_group": "Cmc2_1", "property": "altermagnetism and spin splitting", "method": {"name": "r²SCAN+U+rVV10 (U = 1.7 eV on Mn)", "program": "dft", "known_error": "Its classing of a given order agreed with a second analysis for all 137 antiferromagnets in our tests, so it is as sure as the calculated order and structure."}, "notes": ["The remaining notes are on the crystal's structure and ground state.", "In our tests on five chlorides and bromides, the gap in r²SCAN with a U was up to 1.5 eV too narrow.", "r²SCAN+U+rVV10 can choose the wrong magnetic order, or give one to a crystal that really has none."], "values": {"is_altermagnet": false, "largest_spin_moment_within_a_sphere_μB": 4.53, "best_other_order_less_best_altermagnet_meV_per_magnetic_atom": -1.1}, "structure": {"cell": {"a": 4.221, "b": 19.412, "c": 13.55}, "sites": [["Rb", "4a", 0, 0.1103, 0], ["Rb", "4a", 0, 0.1303, 0.3795], ["Li", "4a", 0, 0.4342, 0.2421], ["Mn", "4a", 0, 0.2085, 0.6671], ["Br", "4a", 0, 0.0709, 0.6419], ["Br", "4a", 0, 0.284, 0.0357], ["Br", "4a", 0, 0.3069, 0.3048], ["Br", "4a", 0, 0.3416, 0.6864], ["Br", "4a", 0, 0.4994, 0.3944]], "relaxed_in": "r²SCAN+U+rVV10 (U = 1.7 eV on Mn)", "starting_structure": "a calculated one from the Alexandria database"}, "ground_state": {"method": "r²SCAN+U+rVV10", "program": "dft", "energy_above_hull_meV_per_atom": 21, "magnetic_order": "antiferromagnetic"}, "notes_on_the_results": {"notes": ["In the calculated order, spins are opposed in all of the Mn–Mn pairs at 4.22 Å. The real crystal's pattern can be another.", "It isn't an altermagnet, since a translation takes one spin's atoms to the other's, which makes the two spins' bands the same at every k-point. Of the orders that were searched, the best altermagnet lies 1.1 meV per Mn higher. That compares the best order of each sort on the structure and k-points of the search's rougher runs, and so leaves out what each gains by relaxing."]}}